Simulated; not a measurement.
{"defect": "La in place of Hf", "place": "5.4 Å from the electrode's outer plane at interface 1, in the amorphous HfO₂", "stack": "amorphous HfO₂ between Ru(0001) electrodes", "series": ["La in place of the oxide's cation, in a stack of amorphous HfO₂ between Ru(0001) electrodes, by its depth"], "model": "The clean cell has 204 atoms and an area of 95 Å², with sides of 9.8 and 9.8 Å. It repeats the electrode and the oxide with no vacuum, so it's a shorted capacitor with two interfaces, whose outer planes of metal are 19.0 Å apart. The electrode is 5 atomic planes of hcp Ru(0001). It has r²SCAN's lattice. The oxide has its exact formula, with no further oxygen for the electrode. So thin a glass lies partly in layers along the electrodes. The learned potential PET-MAD melted the oxide and cooled it over 19 ps to its bulk's density, with springs that kept the electrode whole and the layers from mixing. r²SCAN took the lowest of 2 such stacks, tried 14 local disturbances on it (none of the last round lowered it by over 0.06 eV), and relaxed its atoms and period. It is one model, and a real interface has many structures. A barrier comes from a straight line through the oxide's inner potentials, extended towards the metal, though in a glass they can bend. ", "method": "Plane-wave PAW DFT, with waves that fade out about a cutoff of 510 eV and end at 561, a shifted 2×2×1 k-mesh and 0.2 eV of Gaussian smearing, extrapolated to none. The meta-GGA r²SCAN and the screened hybrid HSE06 each relaxed all the atoms, and the meta-GGA LAK is a single point on r²SCAN's structures. Each functional's last run had a search for lower electronic states, and a free spin unless a note says otherwise. A hybrid gives the oxide the widest gap of these, and is the least suited to the metal. The learned potential PET-MAD relaxed 26 starts at this site. r²SCAN relaxed 4 of the resulting forms, and then the lowest with its ions moved as for a higher and a lower charge. HSE06 began from r²SCAN's lowest, from any near rival of another charge, and with those moves if a level lay near the Fermi level. Before r²SCAN's lowest form was chosen, another learned potential relaxed 64 distortions of the best so far, and r²SCAN relaxed 1 of the new forms that it gave. The lattice is the clean stack's. Every formation energy includes r²SCAN's step to a 4×4×1 mesh, which is +0.03 eV. The oxide's band edges are its bulk's in the same functional, lined up by the potential at its inner atoms. A glass's lie in the tails of its bands. The cell is neutral, so any charge on the defect comes from the electrodes, whose Fermi level sets it. Every value is for this cell's 10.5 × 10¹³ defects per cm², with no correction to a lone defect. Inside the oxide that density favours smaller charges, lowers a positive defect's levels and raises a negative one's. No value has vibrations or temperature.", "known_errors": "Against 10 measured barriers for electrons, in stacks with stoichiometric interfaces, HSE06 was 1.34 eV off on average (42% of their size), mostly too low. That failed our check, as it did no better between like cases than predicting no change. Against 8 measured barriers for electrons, in stacks with oxidised interfaces, HSE06 was 0.80 eV off on average (25% of their size), mostly too low. That failed our check, as it did no better between like cases than predicting no change. A defect's shift of the barrier had the measured sign in 9 of 9 cases in HSE06, as a median over sites, though 7 of those medians were under 0.1 eV. No formation energy or size of a shift was checked. Where this model's barriers differ from a real gate's, a defect inside the oxide can take another charge there, and its energy differs by about its charge times that. In r²SCAN, doubling the cell's area (at one k-point) lowered the formation energies of charged defects inside the oxide by 0.07 to 0.21 eV in HfO₂ (four cases, averaging 3.5% of their mean size) and by 0.4 to 0.5 eV in SiO₂ (three, 23%). It moved two in amorphous Al₂O₃ by −0.1 and +0.7 eV, the second of which had rebuilt the small cell's glass, and two at an interface by up to 0.06 eV. A harder search, from other random starts, agreed within 0.02 eV in 22 of 23 sampled cases, and lowered one O vacancy in a glass by 1.4 eV (23%). Both used only PET-MAD. Further starts from another learned potential lowered 5 of 50 cases by over 0.1 eV, by a median of 0.4 eV (19%) and up to 4.8, and the method says whether this case had those. No search annealed, so a lower form can still be missed, above all in a glass.", "notes": ["In HSE06 and r²SCAN the bonding also changed over 5 Å from the defect (7 bonds), which is particular to this model, and the bands' shifts include that dipole. Atoms there moved by up to 1.2 Å, so in another cell the energy could differ by half an eV or more.", "With a free spin HSE06 makes a false magnet of this electrode (0.26 μB on its average atom), so its values here have no spin.", "In LAK the spins of far atoms differ from the clean stack's, which adds noise to that energy."], "conventions": "A formation energy exchanges atoms with double hcp La and hcp Hf. A solid element has its r²SCAN structure and no spin, and a hybrid's energy for a metal is a doubtful zero. Edges and peaks count from the Fermi level, and the near atoms' places from the defect, with z rising through the oxide from interface 1 to 2. The barrier runs from the Fermi level to the oxide's conduction edge, and HSE06's is for its own relaxed stack. The bands' shift fades towards a far electrode because the two are shorted. A peak is one in the density of Kohn–Sham states on the oxide's atoms near the defect, between −5 and +2.8 eV, and isn't a charge transition level. An orbital of both spins that lay wholly on those atoms would count as two states. The defect's charge state counts from the clean site, and is inferred from the count of electrons, the spin and the electrode's gain of Bader electrons, where those agree. Other charge states are given if they were found within 0.7 eV in r²SCAN, or 0.35 in HSE06. The electrode's gain is a tenth to four fifths of the charge, since the oxide's polarisation offsets part of it, and its outer layer can take part.", "the_site_in_the_clean_stack_in_r²SCAN": [{"atom": "Hf146", "bonds_angstrom": ["O 2.07", "O 2.09", "O 2.12", "O 2.12", "O 2.18", "O 2.21", "O 2.23", "O 2.58"], "bader_charge": 2.7}], "formation_energy_eV": {"LAK": 1.95, "r²SCAN": 1.43}, "inferred_charge_state": {"HSE06": "−1", "LAK": "−1", "r²SCAN": "−1"}, "electron_barrier_of_the_clean_interface_eV": {"HSE06": 2.27, "LAK": 1.93, "r²SCAN": 1.87}, "agreement_of_the_functionals": {"formation_energy": "the same sign in all, with a spread of 1.49 eV, or 116% of its mean size"}, "relaxed_structure": {"HSE06": {"bonds_angstrom": {"La205": {"O76": 2.3, "O141": 2.38, "O104": 2.43, "O113": 2.43, "O89": 2.43, "O97": 2.46, "O152": 2.5, "O143": 2.8}}, "new_bonds_between_host_atoms_angstrom": {"Ru70–O111": 2.15, "Hf85–O190": 2.25, "O116–Hf124": 2.27, "Hf124–O204": 2.13, "Hf126–O187": 2.27, "O131–Hf193": 2.34, "O161–Hf174": 2.47}, "broken_bonds_angstrom": {"Ru70–O200": 2.9, "O81–Hf202": 3.4, "Hf85–O175": 3.41, "Hf85–O177": 3.66, "O88–Hf124": 3.64, "Hf94–O143": 3.13, "O97–Hf193": 3.31, "Hf98–O141": 3.0, "O105–Hf126": 3.64, "O111–Hf186": 3.6, "O112–Hf124": 3.16, "Hf121–O189": 3.37, "Hf126–O145": 3.47, "Hf150–O191": 3.11, "Hf164–O189": 3.22}, "largest_move_of_a_host_atom_angstrom": {"within 5 Å": 1.16, "beyond": 1.18}, "near_atoms_angstrom": {"La205": [0.0, 0.0, 0.0], "O76": [-0.18, 0.42, 2.26], "O141": [-0.8, -0.05, -2.24], "O104": [1.62, 1.64, -0.77], "O113": [1.09, -1.88, 1.1], "O89": [-0.76, -2.19, -0.74], "O97": [-2.38, -0.36, 0.48], "O152": [-1.41, 1.96, -0.66], "O143": [2.34, -0.85, -1.27], "Hf138": [1.21, -1.03, 3.0], "Hf98": [2.06, 0.77, -2.64], "Hf157": [-0.54, -1.92, -2.81], "Hf202": [-2.69, -2.35, 0.11], "Hf94": [0.97, -3.44, -0.18], "O112": [2.43, 0.68, 2.55], "Hf150": [-3.42, 1.28, -0.1], "Hf108": [-1.51, 1.77, -2.82]}}, "r²SCAN": {"bonds_angstrom": {"La205": {"O76": 2.33, "O97": 2.35, "O104": 2.39, "O141": 2.41, "O89": 2.41, "O152": 2.49, "O113": 2.5, "O143": 2.82}}, "new_bonds_between_host_atoms_angstrom": {"Ru70–O111": 2.14, "O113–Hf186": 2.5, "Hf126–O187": 2.41, "O131–Hf193": 2.47, "O143–Hf182": 2.23}, "broken_bonds_angstrom": {"Ru70–O200": 2.95, "Hf94–O143": 3.14, "O97–Hf193": 3.27, "Hf98–O141": 3.2, "O111–Hf186": 3.67, "Hf126–O145": 3.05, "Hf150–O191": 2.92}, "largest_move_of_a_host_atom_angstrom": {"within 5 Å": 1.2, "beyond": 0.39}}}, "other_minima_without_the_electronic_search": {"HSE06": [{"eV_higher": 0.87, "bonded_to": "eight O"}, {"eV_higher": 0.99, "bonded_to": "seven O"}], "r²SCAN": [{"eV_higher": 0.2, "bonded_to": "seven O"}, {"eV_higher": 0.25, "bonded_to": "eight O"}]}, "electrons": {"HSE06": {"oxide_edges_nearest_the_defect_in_the_clean_stack_eV": {"valence": -3.2, "conduction": 2.35}, "those_edges_as_the_layer_of_defects_shifts_them_eV": {"valence": -3.15, "conduction": 2.4}, "peaks_that_it_adds_in_that_gap": "none found", "bader_electrons_gained_by_the_electrode": -0.42, "bader_charges": {"La205": 2.19, "O76": -1.36, "O141": -1.36, "O104": -1.38, "O113": -1.38, "O89": -1.38, "O97": -1.37}, "their_changes_from_the_clean_stack": {"O76": 0.03, "O141": 0.03, "O104": -0.01, "O113": -0.02, "O89": -0.01, "O97": 0.01}, "shift_of_the_oxide's_bands_eV_by_distance_from_that_interface": {"4 Å": 0.05, "8 Å": 0.23, "11 Å": 0.25, "13 Å": 0.14, "15 Å": 0.09}}, "LAK": {"oxide_edges_nearest_the_defect_in_the_clean_stack_eV": {"valence": -2.58, "conduction": 2.0}, "those_edges_as_the_layer_of_defects_shifts_them_eV": {"valence": -2.5, "conduction": 2.08}, "peaks_that_it_adds_in_that_gap": "none found", "bader_electrons_gained_by_the_electrode": -0.44, "bader_charges": {"La205": 2.16, "O76": -1.37, "O97": -1.35, "O104": -1.36, "O141": -1.35, "O89": -1.38, "O152": -1.38}, "their_changes_from_the_clean_stack": {"O76": 0.02, "O97": 0.04, "O104": 0.01, "O141": 0.04, "O89": 0.0, "O152": 0.0}, "spin_on_the_near_atoms_muB": 0.06, "shift_of_the_oxide's_bands_eV_by_distance_from_that_interface": {"5 Å": 0.09, "8 Å": 0.15, "11 Å": 0.1, "13 Å": 0.05, "15 Å": 0.02}}, "r²SCAN": {"oxide_edges_nearest_the_defect_in_the_clean_stack_eV": {"valence": -2.51, "conduction": 1.94}, "those_edges_as_the_layer_of_defects_shifts_them_eV": {"valence": -2.43, "conduction": 2.02}, "peaks_that_it_adds_in_that_gap": "none found", "bader_electrons_gained_by_the_electrode": -0.42, "bader_charges": {"La205": 2.13, "O76": -1.35, "O97": -1.32, "O104": -1.34, "O141": -1.33, "O89": -1.35, "O152": -1.35}, "their_changes_from_the_clean_stack": {"O76": 0.02, "O97": 0.04, "O104": 0.01, "O141": 0.04, "O89": -0.01, "O152": 0.0}, "spin_on_the_near_atoms_muB": 0.0, "shift_of_the_oxide's_bands_eV_by_distance_from_that_interface": {"5 Å": 0.1, "8 Å": 0.14, "11 Å": 0.1, "13 Å": 0.04, "15 Å": 0.02}}}, "run_times": ["search of the defect's forms with the learned potential PET-MAD (204 atoms): 409 s on 16 vCPUs (AMD EPYC).", "relaxation with r²SCAN, 9 runs (204 atoms): 102 to 1,360 s each on 16 vCPUs (AMD EPYC, AMD EPYC 9755, Intel Xeon, Intel Xeon 6975P-C).", "single point with r²SCAN, 6 runs (204 atoms): 483 to 2,172 s each on 16 vCPUs (AMD EPYC, AMD EPYC 9755, Intel Xeon).", "relaxations with a learned potential, and not DFT (204 atoms): 14 s on one shared H100.", "single point with HSE06, 3 runs (204 atoms): 61 to 1,235 s each on one H200.", "relaxation with HSE06 (204 atoms): 37 s on one H100.", "relaxation with HSE06, 4 runs (204 atoms): 675 to 1,856 s each on 32 vCPUs (AMD EPYC, AMD EPYC 9755).", "single point with HSE06 (204 atoms): 1,824 s on 32 vCPUs (AMD EPYC).", "single point with LAK, 4 runs (204 atoms): 4,428 to 8,976 s each on 16 vCPUs (AMD EPYC, Intel Xeon)."]}